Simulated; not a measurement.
{"formula": "ZnIn2Po4", "space_group": "I-4", "property": "electric field gradients and quadrupole couplings", "method": {"name": "r²SCAN+rVV10", "program": "dft", "known_error": "In our tests on 74 crystals, 83 quadrupole couplings of various elements lay typically 10% from the measured ones, and within 25% four times in five, though small ones can be far off."}, "notes": ["The gradients are for atoms at rest. Vzz is the tensor's principal value of largest size. A coupling is the size of eQVzz/h, for the isotope's tabulated quadrupole moment Q (Stone, IAEA, INDC(NDS)-0833, 2021). A site's number counts its element's sites in the structure's order.", "Spin–orbit coupling is left out, which can move the gradients at and beside In and Po. In our tests it moved some heavy elements' by next to nothing, and Bi's in Bi₂Se₃ by over half.", "We haven't compared a gradient at Po with measurement, so the known error doesn't cover it.", "The remaining notes are on the crystal's structure and ground state.", "Nearly all the compounds of Po from which the hull is built are copies of like elements' compounds, so a missing competing phase is likelier than usual.", "Without spin–orbit coupling, the gap in r²SCAN+rVV10 of a compound of Pb, Bi or Po can be far wider than the real one, as it is in PbTe and Bi₂Te₃.", "With spin–orbit coupling a gap in r²SCAN+rVV10 is usually too narrow, so it needn't be nearer the real one than the gap without."], "structure": {"cell": {"a": 6.301, "c": 12.702}, "sites": [["Zn", "2a", 0, 0, 0], ["In", "2b", 0, 0, 0.5], ["In", "2c", 0, 0.5, 0.25], ["Po", "8g", 0.2072, 0.2706, 0.8654]], "relaxed_in": "r²SCAN+rVV10", "starting_structure": "a guess, made by putting other elements into another crystal's structure, with its cell estimated from like compounds, by learned potentials and a fit to DFT's volumes"}, "values": {"sites": {"Zn": {"Vzz_1e21_V_per_m2": -0.54, "asymmetry": 0.0, "isotope": "67Zn", "quadrupole_coupling_size_MHz": 1.58, "highest_NQR_line_MHz": 0.475}, "In1": {"Vzz_1e21_V_per_m2": 0.059, "asymmetry": 0.0, "Vzz_axis": "along c", "isotope": "115In", "quadrupole_coupling_size_MHz": 1.11, "highest_NQR_line_MHz": 0.185}, "In2": {"Vzz_1e21_V_per_m2": 1.75, "asymmetry": 0.0, "Vzz_axis": "along c", "isotope": "115In", "quadrupole_coupling_size_MHz": 32.7, "highest_NQR_line_MHz": 5.46}, "Po": {"Vzz_1e21_V_per_m2": -49.4, "asymmetry": 0.38}}}, "ground_state": {"method": "r²SCAN+rVV10", "program": "dft", "energy_above_hull_meV_per_atom": 0, "magnetic_order": "none"}, "notes_on_the_results": {"notes": ["By Löwdin's projections, In1's p orbital along the axis of Vzz holds 0.58 electrons, and the two across it 0.60 each on average; In2's p orbital along the axis of Vzz holds 0.59 electrons, and the two across it 0.59 each on average. These counts move charge from anions to cations, so they compare only between sites with like neighbours, and to about 0.03 electron. In our tests an imbalance of under 0.2 electron followed the gradient poorly."]}, "run_times": {"this_property": ["r²SCAN+rVV10 single point with electric field gradients (7 atoms, 144 k-points): 51 s on 4 vCPUs (Intel Xeon).", "r²SCAN+rVV10 single point (7 atoms, 144 k-points): 61 s on 4 vCPUs (Intel Xeon).", "Together these used 7.5 vCPU-minutes."]}}